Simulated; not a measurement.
{"formula": "Sr2AgAu3Zn4", "space_group": "P-4m2", "property": "Bader charges", "method": {"name": "r²SCAN, with Bader's analysis of the density", "program": "our DFT code", "known_error": "In our tests on over 100 crystals, our DFT code's and VASP's mean charges of an element differed by 0.01 e in the median, and by about 0.3 e at most, in perchlorates, where our DFT code's match a calculation with all the electrons."}, "notes": ["Sites are numbered by element in the order of the structure's list, and are given only where an element's atoms differ by 0.05 e or more.", "A Bader charge is not an oxidation state: in a salt it's usually smaller, and in an alloy it also counts how the atoms share the space.", "Our own script averages the atoms' charges, and gives any maximum of the density on a bond between two like atoms of a non-metal or metalloid to those atoms.", "Electrons between the atoms, as in an electride, count as an atom's unless the density has a maximum there.", "The values leave out spin–orbit coupling."], "structure": {"cell": {"a": 4.514, "c": 10.448}, "sites": [["Sr", "2g", 0, 0.5, 0.25], ["Ag", "1a", 0, 0, 0], ["Au", "1b", 0.5, 0.5, 0], ["Au", "2g", 0, 0.5, 0.6288], ["Zn", "1c", 0.5, 0.5, 0.5], ["Zn", "1d", 0, 0, 0.5], ["Zn", "2g", 0, 0.5, 0.8742]], "relaxed_in": "r²SCAN", "starting_structure": "a calculated one from the Alexandria database"}, "values": {"mean_charges_e": {"Sr": 1.45, "Ag": -0.42, "Au": -1.11, "Zn": 0.21}, "charges_of_unlike_sites_e": {"Au1": -0.95, "Au2": -1.19, "Zn1": 0.25, "Zn2": 0.25, "Zn3": 0.17}, "mean_basin_volumes_Å3": {"Sr": 19.3, "Ag": 22.8, "Au": 28.6, "Zn": 16.4}}, "ground_state": {"method": "r²SCAN", "program": "our DFT code", "energy_above_hull_meV_per_atom": 4, "magnetic_order": "none"}, "run_times": {"this_property": ["Our DFT code, r²SCAN single point with Bader charges (10 atoms, 432 k-points): 46 s on 4 vCPUs (AMD EPYC)."]}}